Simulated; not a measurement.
{"formula": "ScZrSb2", "space_group": "I4_1/amd", "property": "plasma frequency and Fermi velocity", "method": {"name": "r²SCAN+rVV10", "program": "The DFT code and BoltzTraP2 26.3.1", "known_error": "In our tests on 28 metals, its plasma frequencies missed the measured ones by 13% in the median and were mostly too high, most of all in the magnets Fe and FeSn, at 1.7 and 2.6 times the measured."}, "notes": ["BoltzTraP2 interpolated the bands from 278 irreducible k-points. The sums over the Fermi surface are at 300 K, without spin–orbit coupling. The plasma frequency is Drude's, unscreened. All electrons are taken to have one mean free path λ, which isn't calculated. Correlations that make electrons heavier are left out."], "structure": {"origin_choice": 2, "cell": {"a": 5.827, "c": 11.689}, "sites": [["Sc", "4a", 0, 0.75, 0.125], ["Zr", "4b", 0, 0.25, 0.375], ["Sb", "8e", 0, 0.25, 0.1236]], "relaxed_in": "r²SCAN+rVV10", "starting_structure": "a calculated one from the Alexandria database"}, "values": {"plasma_frequency_eV": 3.85, "rms_fermi_velocity_1e5_m_per_s": 5.37, "resistivity_times_mean_free_path_1e-16_ohm_m2": 19.0, "lowest_plasma_frequency_eV": 2.96, "highest_plasma_frequency_eV": 4.23, "resistivity_times_mean_free_path_along_best_axis_1e-16_ohm_m2": 16.3, "resistivity_times_mean_free_path_along_worst_axis_1e-16_ohm_m2": 28.5}, "ground_state": {"method": "r²SCAN+rVV10", "program": "dft", "energy_above_hull_meV_per_atom": 53, "magnetic_order": "none"}, "notes_on_the_results": {"notes": ["The plasma frequency is 4.23 eV in the ab plane and 2.96 along c, with a root mean square of 3.85. On their own k-mesh, these sums have 0.49 states per eV and atom at the Fermi level.", "The resistivity times λ is 16.3 × 10⁻¹⁶ Ω m² in the ab plane and 28.5 along c, with a harmonic mean of 19.0."]}, "run_times": {"this_property": ["r²SCAN+rVV10 single point with band energies (8 atoms, 245 k-points, bands at 46 k-points): 20 s on 4 vCPUs (Intel Xeon).", "r²SCAN+rVV10 single point with band energies, 4 runs (8 atoms, 245 k-points): from 8 s (bands at 278 k-points) to 30 s (bands at 320 k-points) on 16 vCPUs, summing to 58 s.", "BoltzTraP2, band interpolation and Boltzmann transport, 3 runs (8 atoms, 8 bands): from 6 s (105 irreducible k-points) to 7 s (46 irreducible k-points) on 4 vCPUs (AMD EPYC), summing to 19 s.", "Together these used 18 vCPU-minutes."]}}